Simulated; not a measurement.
{"material": "amorphous SiO₂/largely crystalline HfO₂ with an oxide layer of 75% Ba and 25% W", "family": "dipole layers between amorphous silica and largely crystalline hafnia", "design": {"dopant": "W", "codopant": "Ba", "share": 75}, "added_cations_1e14_per_cm2": {"Ba": 5.44, "W": 1.81}, "method": "Learned potentials made this structure. NEP89 quenched the two films, and PET-MAD relaxed them, and then, with every mass set to 25 u, melted the middle of the stack at 5000 K, held it at 3200 K for 4.5 ps, cooled it to 1400 K in 9 ps and then to 100 K, and relaxed it. r²SCAN at 500 eV (PAW, Γ point, dipole correction) then relaxed it for up to 12 steps, towards 0.12 eV/Å. Atoms tagged 0 stayed where the potentials put them, and those tagged 2 moved as one body. The undoped stacks' and crystalline oxides' values were calculated beforehand in the DFT code, with the same PAW files. A threshold shift is the vacuum step of a blank, which is the same stack with a layer of HfO₂, less this stack's.", "check_against_measurements": "This method missed its check: for six elements, differences between mean shifts were 0.32 V off, where 0.25 was allowed and predicting no change gives 0.44. That supports a large change's direction, and not its size. The other quantities are unchecked. No measured shift was compared for Ba. No measured shift was compared for W.", "limits": "There is no silicon channel, gate metal or fixed charge, and the layer was put at the interface by hand. The potentials have no explicit long-range electrostatics. PET-MAD's energies favour large dipoles more than r²SCAN's do, so it probably exaggerates differences between layers. The slab's free faces can set its gap. The melt's height is fixed by an assumed volume for each oxide, which the added thickness mostly repeats.", "note": "This is one small glass. Its step scatters from glass to glass by 0.6 to 1.2 V, depending on the layer, so only the mean of many is a prediction. A state's shares are as the DFT code divides it among the atoms, and another division would give other shares.", "zero_of_the_shifts": "The blank only adds HfO₂ to HfO₂, which should shift nothing, yet its vacuum step lies 0.26 ± 0.05 V from that of the stack with no layer, for an unknown cause. So the zero of these shifts is unsure by about that much, and those from the blank were mostly more negative than the measured ones.", "threshold_shift_of_all_cells_V": {"mean": -1.109, "standard_error": 0.077, "cells": 126, "mean_from_the_stack_with_no_layer": -0.844}, "r2SCAN": {"vacuum_step_hafnia_less_silica_eV": -0.021, "slab_gap_eV": 2.835, "highest_filled_state_shares": {"Si": 0.0, "O": 0.95, "Hf": 0.03, "Ba": 0.02, "W": 0.0}, "lowest_empty_state_shares": {"Si": 0.0, "O": 0.38, "Hf": 0.05, "Ba": 0.01, "W": 0.56}, "threshold_shift_V": -1.383, "largest_force_left_eV_per_angstrom": 0.623, "dopants": {"Ba": {"effective_coordination_number": 5.93, "oxygen_bond_angstrom": 2.756, "share_of_its_oxygens_on_Si": 0.28, "share_of_its_oxygens_on_Hf": 0.72}, "W": {"effective_coordination_number": 4.97, "oxygen_bond_angstrom": 1.87, "share_of_its_oxygens_on_Si": 0.18, "share_of_its_oxygens_on_Hf": 0.73}}, "Si_O_Si_bridges": 45, "oxygens_on_one_Si": 6, "O_O_bonds": 0}, "structure_from_the_learned_potentials": {"cell_angstrom": [10.5, 10.5, 30.0], "elements": "Si O Si O O Si Si O Si O O O O Si O Si O O O O Si O Si O O Si Si Si O O O O Si O O Si O O O Si O O O Si O Si O O O O O O O Si Si O O O O O O O Si Si Si O Si O O Si O O O Hf O O O Hf Hf O Hf O O O O O O O O O O Hf O O O Hf O O O Hf O O O O O Hf O O O Hf O Hf O Hf Hf O Hf O O O O O Hf Hf O Hf Hf O O O Hf O Hf Hf O O Hf O O O Hf O Hf Hf O Ba O O Ba W O Ba O W O Ba O Ba O O O O O Ba", "tags": "00001100011011111111101000011110101011010100110101001100111000000000110012211121221212212221111111212211222122122122121112221111221221122122211111111111111111111111", "positions_angstrom": [[4.75, 7.036, 8.747], [2.42, 5.132, 6.001], [0.911, 1.338, 6.266], [9.968, 1.146, 5.497], [6.916, 0.872, 14.248], [7.228, 5.547, 9.369], [4.015, 5.354, 6.378], [6.361, 6.863, 8.957], [9.177, 10.267, 5.93], [10.333, 8.016, 10.131], [9.185, 0.728, 12.63], [8.077, 5.046, 8.099], [2.619, 3.226, 13.295], [4.204, 0.464, 11.071], [6.358, 4.325, 10.081], [0.464, 8.383, 11.622], [2.346, 4.113, 10.738], [1.906, 7.618, 11.75], [4.644, 0.503, 9.517], [2.202, 8.753, 9.416], [1.465, 4.678, 9.49], [4.184, 5.686, 7.987], [3.009, 8.252, 10.734], [8.884, 2.545, 8.211], [4.571, 6.675, 5.59], [6.017, 2.934, 6.353], [1.333, 4.062, 6.594], [5.823, 1.561, 13.327], [3.658, 9.51, 11.451], [6.229, 2.855, 12.344], [3.254, 1.708, 11.284], [9.097, 10.41, 7.57], [9.325, 4.77, 11.051], [2.568, 8.235, 5.609], [5.44, 0.491, 12.131], [8.727, 3.839, 7.238], [0.738, 9.967, 11.687], [6.856, 1.635, 9.982], [7.56, 3.459, 6.149], [9.178, 6.521, 13.384], [10.188, 4.301, 6.601], [8.493, 3.385, 11.23], [1.618, 2.688, 5.76], [0.97, 7.788, 8.962], [1.537, 6.265, 9.13], [10.324, 0.836, 11.54], [4.386, 8.223, 7.686], [0.748, 2.17, 11.694], [6.209, 0.022, 7.605], [9.73, 0.767, 10.004], [0.701, 8.116, 7.427], [10.209, 9.089, 5.409], [10.432, 4.442, 9.941], [2.222, 2.85, 11.796], [6.171, 10.5, 5.975], [0.667, 1.459, 7.865], [8.328, 5.936, 10.484], [3.282, 1.557, 16.653], [4.162, 7.222, 10.244], [5.818, 1.536, 5.514], [7.659, 10.104, 5.399], [1.819, 3.884, 8.116], [4.148, 8.184, 6.064], [5.887, 1.155, 8.715], [1.2, 8.951, 6.123], [4.926, 4.071, 5.961], [9.696, 1.158, 8.456], [5.078, 9.391, 5.474], [9.846, 5.308, 12.473], [6.966, 3.008, 10.871], [1.77, 10.483, 6.135], [5.759, 2.565, 7.924], [3.242, 8.63, 16.723], [4.301, 2.666, 24.176], [0.301, 9.67, 22.588], [7.028, 4.968, 16.012], [4.594, 6.514, 17.89], [5.69, 9.513, 20.311], [6.967, 7.916, 23.073], [9.187, 10.398, 16.718], [4.304, 6.165, 24.175], [3.158, 0.917, 24.598], [9.521, 6.305, 14.916], [5.6, 7.915, 24.546], [1.412, 3.136, 15.59], [0.303, 6.168, 22.588], [5.551, 9.669, 22.59], [4.287, 7.959, 20.13], [0.348, 4.416, 24.543], [8.077, 2.666, 22.785], [8.079, 6.167, 22.783], [1.173, 4.344, 17.255], [6.705, 9.455, 18.554], [9.311, 0.131, 19.756], [1.816, 0.683, 14.481], [7.044, 5.991, 20.315], [1.617, 5.14, 20.649], [1.524, 0.921, 20.891], [8.407, 4.417, 24.596], [3.408, 5.748, 19.608], [5.548, 2.668, 22.589], [3.159, 7.917, 24.597], [1.54, 9.97, 18.785], [7.213, 4.097, 21.0], [0.298, 2.665, 22.585], [9.553, 2.665, 24.172], [3.157, 4.417, 24.6], [6.048, 2.894, 18.332], [5.599, 4.415, 24.545], [9.556, 9.666, 24.176], [9.945, 8.105, 19.523], [9.552, 6.165, 24.173], [0.351, 0.918, 24.545], [8.712, 5.708, 16.771], [1.716, 4.417, 23.072], [2.829, 9.667, 22.786], [3.073, 8.687, 18.666], [5.552, 6.166, 22.588], [6.463, 0.925, 20.835], [5.244, 4.979, 19.89], [6.941, 7.939, 20.919], [8.41, 0.918, 24.6], [4.303, 9.667, 24.175], [6.966, 0.917, 23.074], [9.186, 5.824, 20.555], [0.385, 9.734, 20.483], [8.662, 9.325, 18.236], [9.682, 3.971, 16.742], [2.826, 2.667, 22.787], [2.83, 6.166, 22.786], [5.668, 2.759, 20.295], [5.599, 0.918, 24.547], [1.716, 0.916, 23.071], [3.547, 6.569, 16.121], [3.748, 2.54, 20.166], [8.078, 9.667, 22.792], [1.718, 7.916, 23.072], [1.641, 6.005, 16.109], [8.409, 7.914, 24.599], [0.35, 7.918, 24.544], [6.965, 4.416, 23.072], [1.358, 7.918, 21.018], [5.642, 4.694, 17.485], [2.509, 1.429, 19.151], [7.651, 6.849, 13.098], [9.547, 2.771, 20.129], [4.396, 4.694, 15.901], [10.004, 7.929, 12.852], [5.608, 5.328, 13.682], [2.731, 2.068, 14.992], [2.985, 4.47, 18.231], [0.53, 8.479, 15.739], [4.174, 10.422, 19.104], [0.31, 6.447, 20.118], [8.953, 7.692, 17.118], [9.376, 1.883, 15.145], [4.558, 1.858, 14.286], [5.372, 10.424, 16.487], [4.391, 7.224, 14.538], [1.087, 2.6, 18.474], [1.963, 7.009, 18.838], [10.474, 5.573, 18.479], [7.376, 5.704, 18.421], [7.5, 9.318, 12.444]]}, "structure_after_r2SCAN": {"cell_angstrom": [10.5, 10.5, 30.0], "elements": "Si O Si O O Si Si O Si O O O O Si O Si O O O O Si O Si O O Si Si Si O O O O Si O O Si O O O Si O O O Si O Si O O O O O O O Si Si O O O O O O O Si Si Si O Si O O Si O O O Hf O O O Hf Hf O Hf O O O O O O O O O O Hf O O O Hf O O O Hf O O O O O Hf O O O Hf O Hf O Hf Hf O Hf O O O O O Hf Hf O Hf Hf O O O Hf O Hf Hf O O Hf O O O Hf O Hf Hf O Ba O O Ba W O Ba O W O Ba O Ba O O O O O Ba", "tags": "00001100011011111111101000011110101011010100110101001100111000000000110012211121221212212221111111212211222122122122121112221111221221122122211111111111111111111111", "positions_angstrom": [[4.75, 7.036, 8.747], [2.42, 5.132, 6.001], [0.911, 1.338, 6.266], [9.968, 1.146, 5.497], [6.899, 1.703, 14.264], [7.248, 5.588, 9.353], [4.015, 5.354, 6.378], [6.361, 6.863, 8.957], [9.177, 10.267, 5.93], [10.328, 8.111, 10.067], [9.156, 0.762, 12.717], [8.077, 5.046, 8.099], [2.576, 3.47, 13.13], [4.234, 0.492, 11.157], [6.34, 4.386, 9.981], [0.44, 8.521, 11.542], [2.361, 4.086, 10.643], [1.871, 7.713, 11.711], [4.682, 0.542, 9.593], [2.232, 8.743, 9.378], [1.421, 4.673, 9.474], [4.184, 5.686, 7.987], [3.026, 8.289, 10.721], [8.884, 2.545, 8.211], [4.571, 6.675, 5.59], [6.017, 2.934, 6.353], [1.333, 4.062, 6.594], [5.666, 1.929, 13.284], [3.731, 9.508, 11.443], [5.931, 3.098, 12.148], [3.156, 1.65, 11.317], [9.097, 10.41, 7.57], [9.295, 4.795, 11.081], [2.568, 8.235, 5.609], [5.382, 0.624, 12.318], [8.727, 3.839, 7.238], [0.764, 10.089, 11.654], [6.861, 1.696, 9.96], [7.56, 3.459, 6.149], [9.17, 6.725, 13.259], [10.188, 4.301, 6.601], [8.387, 3.458, 11.32], [1.618, 2.688, 5.76], [0.97, 7.788, 8.962], [1.483, 6.254, 9.12], [10.236, 0.885, 11.581], [4.386, 8.223, 7.686], [0.66, 2.251, 11.733], [6.209, 0.022, 7.605], [9.711, 0.835, 10.016], [0.701, 8.116, 7.427], [10.209, 9.089, 5.409], [10.406, 4.41, 9.984], [2.168, 2.864, 11.717], [6.171, 10.5, 5.975], [0.667, 1.459, 7.865], [8.354, 5.963, 10.455], [3.174, 2.42, 16.652], [4.136, 7.206, 10.234], [5.818, 1.536, 5.514], [7.659, 10.104, 5.399], [1.819, 3.884, 8.116], [4.148, 8.184, 6.064], [5.887, 1.155, 8.715], [1.2, 8.951, 6.123], [4.926, 4.071, 5.961], [9.696, 1.158, 8.456], [5.078, 9.391, 5.474], [9.808, 5.38, 12.497], [6.888, 3.086, 10.807], [1.77, 10.483, 6.135], [5.759, 2.565, 7.924], [3.051, 9.482, 16.137], [4.181, 3.627, 23.831], [0.181, 10.63, 22.243], [6.951, 5.608, 15.816], [4.522, 7.572, 17.47], [5.559, 10.45, 20.011], [6.847, 8.877, 22.728], [8.749, 11.305, 16.356], [4.184, 7.126, 23.83], [3.038, 1.878, 24.253], [9.547, 6.719, 14.796], [5.48, 8.875, 24.2], [1.417, 3.935, 15.34], [0.183, 7.129, 22.242], [5.432, 10.629, 22.244], [4.184, 8.878, 19.734], [0.228, 5.377, 24.197], [7.957, 3.627, 22.439], [7.96, 7.127, 22.437], [1.165, 5.28, 16.906], [6.586, 10.332, 18.277], [9.221, 1.013, 19.315], [1.493, 1.272, 14.681], [6.918, 6.97, 20.029], [1.502, 6.154, 20.226], [1.384, 1.863, 20.527], [8.288, 5.377, 24.25], [3.303, 6.826, 19.303], [5.429, 3.628, 22.244], [3.04, 8.878, 24.252], [1.554, 10.884, 18.412], [7.119, 5.076, 20.663], [0.178, 3.626, 22.24], [9.433, 3.626, 23.827], [3.037, 5.378, 24.255], [5.975, 3.857, 18.076], [5.479, 5.376, 24.2], [9.436, 10.626, 23.831], [9.945, 9.071, 18.942], [9.432, 7.126, 23.828], [0.231, 1.878, 24.2], [8.596, 6.425, 16.573], [1.596, 5.377, 22.727], [2.71, 10.628, 22.44], [3.12, 9.65, 18.1], [5.432, 7.126, 22.243], [6.354, 1.892, 20.478], [5.114, 5.974, 19.568], [6.851, 8.912, 20.597], [8.29, 1.879, 24.255], [4.183, 10.627, 23.829], [6.846, 1.877, 22.729], [9.095, 6.87, 20.129], [0.317, 10.688, 20.068], [8.493, 10.132, 17.843], [9.634, 4.706, 16.653], [2.707, 3.628, 22.442], [2.71, 7.126, 22.44], [5.558, 3.735, 20.065], [5.48, 1.879, 24.202], [1.596, 1.876, 22.725], [3.64, 7.529, 15.638], [3.671, 3.463, 19.84], [7.958, 10.628, 22.446], [1.598, 8.877, 22.726], [1.745, 6.857, 15.653], [8.289, 8.874, 24.254], [0.23, 8.878, 24.198], [6.846, 5.377, 22.726], [1.158, 8.849, 20.668], [5.5, 5.661, 17.25], [2.456, 2.345, 18.81], [7.634, 6.974, 12.981], [9.502, 3.662, 19.725], [4.34, 5.562, 15.613], [9.974, 8.082, 12.734], [5.515, 5.695, 13.397], [2.578, 2.617, 14.929], [2.961, 5.511, 17.915], [0.465, 9.119, 15.405], [4.144, 11.356, 18.761], [0.224, 7.453, 19.673], [8.627, 8.538, 16.546], [9.397, 2.656, 14.775], [4.401, 2.207, 14.271], [5.782, 12.234, 16.691], [4.806, 7.975, 14.153], [1.106, 3.608, 18.191], [1.91, 8.072, 18.45], [10.432, 6.621, 17.997], [7.213, 6.691, 18.131], [7.212, 9.43, 13.976]]}, "run_times": ["melt and quench of 2 cells with the learned potential PET-MAD, 64 runs (164 atoms): 1,806 to 5,911 s each on 4 vCPUs (AMD EPYC, Intel Xeon).", "r²SCAN relaxation, 127 runs (164 atoms): 127 to 850 s each on 16 vCPUs (AMD EPYC, Intel Xeon).", "HSE06 single point, 4 runs (164 atoms): 457 to 719 s each on 16 vCPUs (AMD EPYC)."]}